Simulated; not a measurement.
{"series": "Grain boundaries in SnO2 (rutile): twins by 180° about the boundary's normal", "what_changes": "the plane", "about": "These values are gathered from the members' own records, and the series may have further members that aren't given here. A pair of members is compared in the methods that have both. The methods disagree on it if two put it in opposite orders, each by more than any stated margin, and it's otherwise too close to tell if one is within that margin. Signs are counted likewise. A percentage is null where the mean size is within the margin. Agreement between methods doesn't show that they're right.", "quantities": [{"quantity": "the boundary's energy, in J/m²", "methods_and_checks": [{"for": ["(101)[010] symmetric tilt boundary", "(111)[1-10] symmetric tilt boundary", "Σ5 (210)[001] symmetric tilt boundary", "(201)[010] symmetric tilt boundary", "(211) twin boundary", "(102)[010] symmetric tilt boundary", "Σ5 (310)[001] symmetric tilt boundary", "(221)[1-10] symmetric tilt boundary", "(112)[1-10] symmetric tilt boundary", "(301)[010] symmetric tilt boundary", "Σ13 (320)[001] symmetric tilt boundary", "(212) twin boundary", "(321) twin boundary", "Σ17 (410)[001] symmetric tilt boundary", "(302)[010] symmetric tilt boundary", "(401)[010] symmetric tilt boundary", "(312) twin boundary"], "about": "DFT at 0 K in the DFT code, on the lowest form that a search with potentials found, but for any that was set aside. r²SCAN relaxed it, and HSE06 and PBEsol are single points, scaled to their own bulk volumes. The boundary has the crystal's own composition. The parted faces keep the boundary's repeat, with no larger reconstruction, and may keep part of the boundary. A larger repeat or a further search may find a weaker cut. Too few measurements could be compared to pass or fail our energies of oxides' boundaries. The mean error of r²SCAN was 0.83 J/m² for 2 loosely measured polycrystals, MgO and Al₂O₃ (45% of their size). Two or three ordered boundaries stood for each."}, {"for": ["(311) twin boundary", "(411) twin boundary", "(331)[1-10] symmetric tilt boundary"], "about": "DFT at 0 K in the DFT code, on the lowest form that a search with potentials found, but for any that was set aside. r²SCAN relaxed it, and HSE06 and PBEsol are single points, scaled to their own bulk volumes. The boundary has the crystal's own composition. The parted faces keep the boundary's repeat, or a small multiple of it, with no larger reconstruction, and may keep part of the boundary. A larger repeat or a further search may find a weaker cut. Too few measurements could be compared to pass or fail our energies of oxides' boundaries. The mean error of r²SCAN was 0.83 J/m² for 2 loosely measured polycrystals, MgO and Al₂O₃ (45% of their size). Two or three ordered boundaries stood for each."}], "members": [{"member": "(101)[010] symmetric tilt boundary", "r²SCAN": 0.132, "HSE06": 0.14, "PBEsol": 0.117}, {"member": "(111)[1-10] symmetric tilt boundary", "r²SCAN": 1.023, "HSE06": 1.038, "PBEsol": 0.902}, {"member": "Σ5 (210)[001] symmetric tilt boundary", "note": "The grains are distorted even in their middles (an atom's neighbours lie up to 0.14 Å from their places), so the two boundaries interact. ", "r²SCAN": 1.432, "HSE06": 1.447, "PBEsol": 1.253}, {"member": "(201)[010] symmetric tilt boundary", "note": "The grains are distorted even in their middles (an atom's neighbours lie up to 0.16 Å from their places), so the two boundaries interact. ", "r²SCAN": 1.957, "HSE06": 1.986, "PBEsol": 1.742}, {"member": "(211) twin boundary", "r²SCAN": 0.961, "HSE06": 0.995, "PBEsol": 0.852}, {"member": "(102)[010] symmetric tilt boundary", "r²SCAN": 1.473, "HSE06": 1.505, "PBEsol": 1.326}, {"member": "Σ5 (310)[001] symmetric tilt boundary", "r²SCAN": 1.164, "HSE06": 1.179, "PBEsol": 1.016}, {"member": "(221)[1-10] symmetric tilt boundary", "r²SCAN": 1.679, "HSE06": 1.7, "PBEsol": 1.47}, {"member": "(112)[1-10] symmetric tilt boundary", "r²SCAN": 1.48, "HSE06": 1.488, "PBEsol": 1.336}, {"member": "(301)[010] symmetric tilt boundary", "r²SCAN": 0.371, "HSE06": 0.358, "PBEsol": 0.314}, {"member": "(311) twin boundary", "r²SCAN": 1.035, "HSE06": 1.028, "PBEsol": 0.924}, {"member": "Σ13 (320)[001] symmetric tilt boundary", "note": "The grains are distorted even in their middles (an atom's neighbours lie up to 0.24 Å from their places), so the two boundaries interact. ", "r²SCAN": 1.752, "HSE06": 1.783, "PBEsol": 1.547}, {"member": "(212) twin boundary", "r²SCAN": 1.411, "HSE06": 1.434, "PBEsol": 1.211}, {"member": "(321) twin boundary", "r²SCAN": 1.286, "HSE06": 1.315, "PBEsol": 1.16}, {"member": "Σ17 (410)[001] symmetric tilt boundary", "note": "Few or none of the search's random starts led straight to this form, so a lower one may well exist. The grains are distorted even in their middles (an atom's neighbours lie up to 0.14 Å from their places), so the two boundaries interact. ", "r²SCAN": 1.621, "HSE06": 1.612, "PBEsol": 1.423}, {"member": "(302)[010] symmetric tilt boundary", "note": "Few or none of the search's random starts led straight to this form, so a lower one may well exist.", "r²SCAN": 1.882, "HSE06": 1.886, "PBEsol": 1.656}, {"member": "(401)[010] symmetric tilt boundary", "note": "Few or none of the search's random starts led straight to this form, so a lower one may well exist.", "r²SCAN": 1.421, "HSE06": 1.422, "PBEsol": 1.256}, {"member": "(312) twin boundary", "note": "Few or none of the search's random starts led straight to this form, so a lower one may well exist. The grains are distorted even in their middles (an atom's neighbours lie up to 0.13 Å from their places), so the two boundaries interact. ", "r²SCAN": 1.971, "HSE06": 2.01, "PBEsol": 1.769}, {"member": "(411) twin boundary", "note": "Few or none of the search's random starts led straight to this form, so a lower one may well exist.", "r²SCAN": 1.819, "HSE06": 1.791, "PBEsol": 1.633}, {"member": "(331)[1-10] symmetric tilt boundary", "note": "Few or none of the search's random starts led straight to this form, so a lower one may well exist.", "r²SCAN": 1.858, "HSE06": 1.804, "PBEsol": 1.672}], "agreement": {"margin": 0.02, "all methods": {"on_each_member's_sign": {"agree": 20, "disagree": 0}, "on_each_pair's_order": {"agree": 181, "disagree": 0, "too_close_to_tell": 9}}, "HSE06 against r²SCAN": {"on_each_member's_sign": {"agree": 20, "disagree": 0}, "on_each_pair's_order": {"agree": 182, "disagree": 0, "too_close_to_tell": 8}, "mean_difference": 0.00965, "mean_absolute_difference_as_percent_of_the_mean_size": 1.5, "mean_absolute_difference_in_changes_between_members_as_percent_of_their_mean_size": 4.7}, "PBEsol against r²SCAN": {"on_each_member's_sign": {"agree": 20, "disagree": 0}, "on_each_pair's_order": {"agree": 184, "disagree": 0, "too_close_to_tell": 6}, "mean_difference": -0.157, "mean_absolute_difference_as_percent_of_the_mean_size": 11.4, "mean_absolute_difference_in_changes_between_members_as_percent_of_their_mean_size": 11.2}}}, {"quantity": "the work of separation, in J/m²", "methods_and_checks": [{"for": ["(101)[010] symmetric tilt boundary", "(111)[1-10] symmetric tilt boundary", "Σ5 (210)[001] symmetric tilt boundary", "(201)[010] symmetric tilt boundary", "(211) twin boundary", "(102)[010] symmetric tilt boundary", "Σ5 (310)[001] symmetric tilt boundary", "(221)[1-10] symmetric tilt boundary", "(112)[1-10] symmetric tilt boundary", "(301)[010] symmetric tilt boundary", "Σ13 (320)[001] symmetric tilt boundary", "(212) twin boundary", "(321) twin boundary", "Σ17 (410)[001] symmetric tilt boundary", "(302)[010] symmetric tilt boundary", "(401)[010] symmetric tilt boundary", "(312) twin boundary"], "about": "DFT at 0 K in the DFT code, on the lowest form that a search with potentials found, but for any that was set aside. r²SCAN relaxed it, and HSE06 and PBEsol are single points, scaled to their own bulk volumes. The boundary has the crystal's own composition. The parted faces keep the boundary's repeat, with no larger reconstruction, and may keep part of the boundary. A larger repeat or a further search may find a weaker cut. Too few measurements could be compared to pass or fail our energies of oxides' boundaries. The mean error of r²SCAN was 0.83 J/m² for 2 loosely measured polycrystals, MgO and Al₂O₃ (45% of their size). Two or three ordered boundaries stood for each."}, {"for": ["(311) twin boundary", "(411) twin boundary", "(331)[1-10] symmetric tilt boundary"], "about": "DFT at 0 K in the DFT code, on the lowest form that a search with potentials found, but for any that was set aside. r²SCAN relaxed it, and HSE06 and PBEsol are single points, scaled to their own bulk volumes. The boundary has the crystal's own composition. The parted faces keep the boundary's repeat, or a small multiple of it, with no larger reconstruction, and may keep part of the boundary. A larger repeat or a further search may find a weaker cut. Too few measurements could be compared to pass or fail our energies of oxides' boundaries. The mean error of r²SCAN was 0.83 J/m² for 2 loosely measured polycrystals, MgO and Al₂O₃ (45% of their size). Two or three ordered boundaries stood for each."}], "members": [{"member": "(101)[010] symmetric tilt boundary", "r²SCAN": 3.35, "HSE06": 3.12, "PBEsol": 3.03}, {"member": "(111)[1-10] symmetric tilt boundary", "r²SCAN": 3.07, "HSE06": 2.76, "PBEsol": 2.68}, {"member": "Σ5 (210)[001] symmetric tilt boundary", "note": "The grains are distorted even in their middles (an atom's neighbours lie up to 0.14 Å from their places), so the two boundaries interact. ", "r²SCAN": 1.68, "HSE06": 1.4, "PBEsol": 1.45}, {"member": "(201)[010] symmetric tilt boundary", "note": "The grains are distorted even in their middles (an atom's neighbours lie up to 0.16 Å from their places), so the two boundaries interact. ", "r²SCAN": 1.61, "HSE06": 1.3, "PBEsol": 1.45}, {"member": "(211) twin boundary", "r²SCAN": 2.61, "HSE06": 2.31, "PBEsol": 2.34}, {"member": "(102)[010] symmetric tilt boundary", "r²SCAN": 2.54, "HSE06": 2.26, "PBEsol": 2.33}, {"member": "Σ5 (310)[001] symmetric tilt boundary", "r²SCAN": 1.94, "HSE06": 1.65, "PBEsol": 1.68}, {"member": "(221)[1-10] symmetric tilt boundary", "r²SCAN": 2.03, "HSE06": 1.71, "PBEsol": 1.85}, {"member": "(112)[1-10] symmetric tilt boundary", "r²SCAN": 2.92, "HSE06": 2.66, "PBEsol": 2.66}, {"member": "(301)[010] symmetric tilt boundary", "r²SCAN": 3.07, "HSE06": 2.78, "PBEsol": 2.74}, {"member": "(311) twin boundary", "r²SCAN": 2.5, "HSE06": 2.23, "PBEsol": 2.2}, {"member": "Σ13 (320)[001] symmetric tilt boundary", "note": "The grains are distorted even in their middles (an atom's neighbours lie up to 0.24 Å from their places), so the two boundaries interact. ", "r²SCAN": 1.31, "HSE06": 1.03, "PBEsol": 1.12}, {"member": "(212) twin boundary", "r²SCAN": 2.58, "HSE06": 2.3, "PBEsol": 2.32}, {"member": "(321) twin boundary", "r²SCAN": 2.11, "HSE06": 1.82, "PBEsol": 1.85}, {"member": "Σ17 (410)[001] symmetric tilt boundary", "note": "Few or none of the search's random starts led straight to this form, so a lower one may well exist. The grains are distorted even in their middles (an atom's neighbours lie up to 0.14 Å from their places), so the two boundaries interact. ", "r²SCAN": 1.57, "HSE06": 1.3, "PBEsol": 1.36}, {"member": "(302)[010] symmetric tilt boundary", "note": "Few or none of the search's random starts led straight to this form, so a lower one may well exist.", "r²SCAN": 1.69, "HSE06": 1.42, "PBEsol": 1.55}, {"member": "(401)[010] symmetric tilt boundary", "note": "Few or none of the search's random starts led straight to this form, so a lower one may well exist.", "r²SCAN": 1.95, "HSE06": 1.64, "PBEsol": 1.72}, {"member": "(312) twin boundary", "note": "Few or none of the search's random starts led straight to this form, so a lower one may well exist. The grains are distorted even in their middles (an atom's neighbours lie up to 0.13 Å from their places), so the two boundaries interact. ", "r²SCAN": 2.0, "HSE06": 1.69, "PBEsol": 1.77}, {"member": "(411) twin boundary", "note": "Few or none of the search's random starts led straight to this form, so a lower one may well exist.", "r²SCAN": 1.67, "HSE06": 1.4, "PBEsol": 1.45}, {"member": "(331)[1-10] symmetric tilt boundary", "note": "Few or none of the search's random starts led straight to this form, so a lower one may well exist.", "r²SCAN": 1.77, "HSE06": 1.55, "PBEsol": 1.53}], "agreement": {"margin": 0.04, "all methods": {"on_each_member's_sign": {"agree": 20, "disagree": 0}, "on_each_pair's_order": {"agree": 173, "disagree": 0, "too_close_to_tell": 17}}, "HSE06 against r²SCAN": {"on_each_member's_sign": {"agree": 20, "disagree": 0}, "on_each_pair's_order": {"agree": 179, "disagree": 0, "too_close_to_tell": 11}, "mean_difference": -0.282, "mean_absolute_difference_as_percent_of_the_mean_size": 12.8, "mean_absolute_difference_in_changes_between_members_as_percent_of_their_mean_size": 4.2}, "PBEsol against r²SCAN": {"on_each_member's_sign": {"agree": 20, "disagree": 0}, "on_each_pair's_order": {"agree": 174, "disagree": 0, "too_close_to_tell": 16}, "mean_difference": -0.244, "mean_absolute_difference_as_percent_of_the_mean_size": 11.1, "mean_absolute_difference_in_changes_between_members_as_percent_of_their_mean_size": 9.9}}}, {"quantity": "the excess volume, in Å³/Å²", "methods_and_checks": [{"for": ["(101)[010] symmetric tilt boundary", "(111)[1-10] symmetric tilt boundary", "Σ5 (210)[001] symmetric tilt boundary", "(201)[010] symmetric tilt boundary", "(211) twin boundary", "(102)[010] symmetric tilt boundary", "Σ5 (310)[001] symmetric tilt boundary", "(221)[1-10] symmetric tilt boundary", "(112)[1-10] symmetric tilt boundary", "(301)[010] symmetric tilt boundary", "Σ13 (320)[001] symmetric tilt boundary", "(212) twin boundary", "(321) twin boundary", "Σ17 (410)[001] symmetric tilt boundary", "(302)[010] symmetric tilt boundary", "(401)[010] symmetric tilt boundary", "(312) twin boundary"], "about": "DFT at 0 K in the DFT code, on the lowest form that a search with potentials found, but for any that was set aside. r²SCAN relaxed it, and HSE06 and PBEsol are single points, scaled to their own bulk volumes. The boundary has the crystal's own composition. The parted faces keep the boundary's repeat, with no larger reconstruction, and may keep part of the boundary. A larger repeat or a further search may find a weaker cut. Too few measurements could be compared to pass or fail our energies of oxides' boundaries. The mean error of r²SCAN was 0.83 J/m² for 2 loosely measured polycrystals, MgO and Al₂O₃ (45% of their size). Two or three ordered boundaries stood for each."}, {"for": ["(311) twin boundary", "(411) twin boundary", "(331)[1-10] symmetric tilt boundary"], "about": "DFT at 0 K in the DFT code, on the lowest form that a search with potentials found, but for any that was set aside. r²SCAN relaxed it, and HSE06 and PBEsol are single points, scaled to their own bulk volumes. The boundary has the crystal's own composition. The parted faces keep the boundary's repeat, or a small multiple of it, with no larger reconstruction, and may keep part of the boundary. A larger repeat or a further search may find a weaker cut. Too few measurements could be compared to pass or fail our energies of oxides' boundaries. The mean error of r²SCAN was 0.83 J/m² for 2 loosely measured polycrystals, MgO and Al₂O₃ (45% of their size). Two or three ordered boundaries stood for each."}], "members": [{"member": "(101)[010] symmetric tilt boundary", "r²SCAN": -0.03}, {"member": "(111)[1-10] symmetric tilt boundary", "r²SCAN": -0.01}, {"member": "Σ5 (210)[001] symmetric tilt boundary", "note": "The grains are distorted even in their middles (an atom's neighbours lie up to 0.14 Å from their places), so the two boundaries interact. ", "r²SCAN": 0.12}, {"member": "(201)[010] symmetric tilt boundary", "note": "The grains are distorted even in their middles (an atom's neighbours lie up to 0.16 Å from their places), so the two boundaries interact. ", "r²SCAN": 0.15}, {"member": "(211) twin boundary", "r²SCAN": -0.02}, {"member": "(102)[010] symmetric tilt boundary", "r²SCAN": -0.01}, {"member": "Σ5 (310)[001] symmetric tilt boundary", "r²SCAN": 0.09}, {"member": "(221)[1-10] symmetric tilt boundary", "r²SCAN": 0.07}, {"member": "(112)[1-10] symmetric tilt boundary", "r²SCAN": 0.16}, {"member": "(301)[010] symmetric tilt boundary", "r²SCAN": 0.17}, {"member": "(311) twin boundary", "r²SCAN": 0.14}, {"member": "Σ13 (320)[001] symmetric tilt boundary", "note": "The grains are distorted even in their middles (an atom's neighbours lie up to 0.24 Å from their places), so the two boundaries interact. ", "r²SCAN": 0.07}, {"member": "(212) twin boundary", "r²SCAN": 0.02}, {"member": "(321) twin boundary", "r²SCAN": 0.1}, {"member": "Σ17 (410)[001] symmetric tilt boundary", "note": "Few or none of the search's random starts led straight to this form, so a lower one may well exist. The grains are distorted even in their middles (an atom's neighbours lie up to 0.14 Å from their places), so the two boundaries interact. ", "r²SCAN": 0.31}, {"member": "(302)[010] symmetric tilt boundary", "note": "Few or none of the search's random starts led straight to this form, so a lower one may well exist.", "r²SCAN": 0.15}, {"member": "(401)[010] symmetric tilt boundary", "note": "Few or none of the search's random starts led straight to this form, so a lower one may well exist.", "r²SCAN": 0.21}, {"member": "(312) twin boundary", "note": "Few or none of the search's random starts led straight to this form, so a lower one may well exist. The grains are distorted even in their middles (an atom's neighbours lie up to 0.13 Å from their places), so the two boundaries interact. ", "r²SCAN": 0.05}, {"member": "(411) twin boundary", "note": "Few or none of the search's random starts led straight to this form, so a lower one may well exist.", "r²SCAN": 0.38}, {"member": "(331)[1-10] symmetric tilt boundary", "note": "Few or none of the search's random starts led straight to this form, so a lower one may well exist.", "r²SCAN": 0.56}]}]}